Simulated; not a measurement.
{"formula": "Li2CdIrF8", "space_group": "Cmmm", "property": "refractive index and optical absorption", "method": {"name": "r²SCAN by independent particles, moved to HSE06's gap, without excitons, local fields, phonons or spin–orbit coupling", "program": "dft", "known_error": "We have no test on magnets, and in our tests on 54 other crystals with direct gaps over 1.2 eV, it missed the refractive index measured below the gap by 3% on average."}, "notes": ["Spin–orbit coupling, which is left out, may change the gap and this spectrum.", "The onsets share the error of HSE06's gap. In our one test on a magnet of a 4d or 5d metal HSE06's gap was about 2 eV wider than the measured one, and in 44 magnetic insulators of 3d metals it missed by 0.7 eV on average.", "Coordinates of k are in the reciprocal axes of the conventional cell.", "The remaining notes are on the crystal's structure and ground state.", "The magnetic orders were compared without spin–orbit coupling, which is strong on Ir, and can change which is lowest.", "r²SCAN can choose the wrong magnetic order, or give one to a crystal that really has none."], "caution": "Some of these results are doubtful; see the notes after them.", "values": {"refractive_index_at_long_wavelengths": 1.59, "electronic_permittivity": 2.53, "refractive_index_at_589_nm": 1.61, "refractive_index_at_589_nm_by_polarisation": {"along a": 1.56, "along b": 1.66, "along c": 1.61}, "birefringence_at_long_wavelengths": 0.087, "birefringence_at_589_nm": 0.099, "abbe_number": null, "onset_of_direct_absorption_at_1_per_μm_eV": 4.64, "onset_above_band_gap_eV": 2.57, "onset_of_direct_absorption_at_10_per_μm_eV": 5.37, "direct_absorption_at_589_nm_per_μm": 0, "efficiency_of_an_ideal_solar_cell_0.5_μm_thick_by_direct_absorption_percent": 1.3}, "structure": {"cell": {"a": 6.471, "b": 6.703, "c": 6.74}, "sites": [["Li", "4k", 0, 0, 0.2188], ["Cd", "2b", 0.5, 0, 0], ["Ir", "2c", 0.5, 0, 0.5], ["F", "4i", 0, 0.1858, 0], ["F", "4j", 0, 0.2144, 0.5], ["F", "8o", 0.2979, 0, 0.2829]], "relaxed_in": "r²SCAN", "starting_structure": "a calculated one from the Alexandria database"}, "ground_state": {"method": "r²SCAN", "program": "dft", "energy_above_hull_meV_per_atom": 59, "magnetic_order": "ferromagnetic", "kind_of_order_is_decided_in_this_method": false}, "notes_on_the_results": {"notes": ["Every transition is moved up by 1.62 eV, which makes the least direct gap 2.15 eV, as in HSE06. The band gap in HSE06 is 2.08 eV, and without phonons nothing is absorbed between the two.", "The transition across r²SCAN's least direct gap, at the zone-boundary point k = (0, 0, 0.5), is forbidden or nearly so: its Kane energy 2|p|²/m is under 0.01 eV. No transition at that point up to 3.0 eV higher has a mean Kane energy of 1 eV.", "Direct absorption that is under 1 per μm, but can still matter in a thick piece, begins at the least direct gap of 2.15 eV.", "Some polarisation reaches 1 per μm at 2.71 eV, and each has done so by 4.64 eV. But they don't all reach it at once until 4.96 eV. By axis, it is first reached at 4.58 eV along a, 2.71 eV along b and 4.63 eV along c.", "Up to 9 eV, the mean ε₂, smoothed by 0.1 eV, has peaks of 1.5 at 5.6 eV and 0.83 at 7.6 eV.", "The mean index rises by 0.0195 from 656 to 486 nm, for an Abbe number of 31.2, which doesn't count, since the crystal absorbs at or near those wavelengths.", "Sunlight (AM1.5G) offers 12.9 mA/cm² above the band gap of 2.08 eV, of which a film 500 nm thick on a mirror, with no reflection at its front, absorbs 0.9 by direct transitions. With only the radiative loss of a perfect absorber with that gap, a film's efficiency would be 1.3%. That is as uncertain as the absorption near the edge.", "The shift exceeds the gap that it corrects, so the strength of the absorption near the edge is uncertain. Where that absorption is strong, the index is uncertain too, even at long wavelengths. In a magnet one shift for all transitions is crude, and those within an ion's own shell, which colour many such crystals, are missing. If p, d or f levels of Ir form a band edge, spin–orbit coupling mixes them, which can brighten a weak or forbidden transition, though not one that parity forbids, and can shrink the spread between polarisations.", "The remaining notes are on the crystal's structure and ground state.", "The magnetic order is undecided, since the lowest states are too close to rank with confidence.", "Without a U, the gap in r²SCAN of a compound with moments on an open d shell can be several times too narrow."]}, "run_times": {"this_property": ["HSE06 single point with band energies (12 atoms, 63 k-points, bands at 8 k-points, spin-polarised): 27 s on 16 vCPUs (Intel Xeon).", "r²SCAN single point with independent-particle optics (12 atoms, 256 k-points, 89 bands, k·p interpolation between the k-points, spin-polarised): 2.3 min on 4 vCPUs (Intel Xeon).", "r²SCAN single point with independent-particle optics (12 atoms, 256 k-points, 1 k-point for the optics, 21 empty bands, spin-polarised): 95 s on 4 vCPUs (Intel Xeon).", "Together these used 23 vCPU-minutes."]}}